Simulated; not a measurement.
{"formula": "Sc2HfC2", "space_group": "R-3m", "property": "electric field gradients and quadrupole couplings", "method": {"name": "r²SCAN", "program": "dft", "known_error": "In our tests on 74 crystals, 83 quadrupole couplings of various elements lay typically 10% from the measured ones, and within 25% four times in five, though small ones can be far off."}, "notes": ["The gradients are for atoms at rest. Vzz is the tensor's principal value of largest size. A coupling is the size of eQVzz/h, for the isotope's tabulated quadrupole moment Q (Stone, IAEA, INDC(NDS)-0833, 2021).", "Spin–orbit coupling is left out, which can move the gradients at and beside Hf. In our tests it moved some heavy elements' by next to nothing, and Bi's in Bi₂Se₃ by over half."], "caution": "Some of these results are doubtful; see the notes after them.", "structure": {"cell": {"a": 3.305, "c": 25.206}, "sites": [["Sc", "6c", 0, 0, 0.2324], ["Hf", "3a", 0, 0, 0], ["C", "6c", 0, 0, 0.3877]], "relaxed_in": "r²SCAN", "starting_structure": "a guess, made by putting other elements into another crystal's structure, and relaxing or resizing it with learned potentials"}, "values": {"sites": {"Sc": {"Vzz_1e21_V_per_m2": 0.35, "asymmetry": 0.0, "Vzz_axis": "along c", "isotope": "45Sc", "quadrupole_coupling_size_MHz": 1.88, "highest_NQR_line_MHz": 0.403}, "Hf": {"Vzz_1e21_V_per_m2": -3.37, "asymmetry": 0.0, "isotope": "177Hf", "quadrupole_coupling_size_MHz": 275, "highest_NQR_line_MHz": 58.9}, "C": {"Vzz_1e21_V_per_m2": 0.33, "asymmetry": 0.0}}}, "ground_state": {"method": "r²SCAN", "program": "dft", "energy_above_hull_meV_per_atom": 7, "magnetic_order": "none"}, "notes_on_the_results": {"notes": ["At Hf and C, a coarser mesh of k-points may change the gradient by up to a quarter, or by 0.04 × 10²¹ V/m² where it is small."]}, "run_times": {"this_property": ["r²SCAN single point with electric field gradients (5 atoms, 6,272 k-points): 11 s on 16 vCPUs (AMD EPYC).", "r²SCAN single point with electric field gradients (5 atoms, 2,700 k-points): 19 s on 4 vCPUs (AMD EPYC).", "Together these used 4.2 vCPU-minutes."]}}